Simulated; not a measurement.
{"formula": "SrMg2Ti2O7", "space_group": "Imm2", "property": "second-order optical susceptibility", "method": {"name": "r²SCAN perturbation theory to third order, for the electrons at low frequency with the ions held", "program": "The DFT code, with our own scripts for the figures over directions", "known_error": "In our tests on 17 crystals with gaps over 1.5 eV in r²SCAN, a main entry was typically 15% from the one measured with infrared light and at worst 3 times it, in NaNO₂, and small entries were far rougher."}, "notes": ["The response has local fields but no excitons, and keeps r²SCAN's own gap, which is about 2.6 eV on its k-mesh, though a mesh can miss the band edges.", "d is half of χ⁽²⁾, in Voigt's notation with x, y and z along a, b and c. Symmetry, and Kleinman's at low frequency, gives the entries that aren't listed, and all change sign in the inverted crystal.", "A powder's d is Kurtz and Perry's root mean square over orientations, which ignores phase matching. The largest d is a size, without its sign.", "A direction in square brackets is a lattice vector's.", "The remaining notes are on the crystal's structure and ground state.", "The gap in r²SCAN is typically 20 to 30% too narrow, by our tests."], "caution": "Some of these results are doubtful; see the notes after them.", "structure": {"cell": {"a": 3.959, "b": 16.518, "c": 4.071}, "sites": [["Sr", "2a", 0, 0, 0], ["Mg", "4d", 0, 0.2502, 0.4616], ["Ti", "4d", 0, 0.3859, 1.0019], ["O", "2b", 0, 0.5, 0.9427], ["O", "4d", 0, 0.1177, 0.459], ["O", "4d", 0, 0.2671, 0.9584], ["O", "4d", 0, 0.3834, 0.4473]], "relaxed_in": "r²SCAN", "starting_structure": "a calculated one from the Alexandria database"}, "values": {"powder_d_pm_per_V": 9.08, "largest_d_with_pump_and_harmonic_polarised_alike_pm_per_V": 12.5, "light_polarised_for_that_d": "along [101]", "d_pm_per_V": {"d33": -8.82, "d31": -8.81, "d32": -5.73}, "refractive_indices_for_light_polarised": {"along a": 2.228, "along b": 2.087, "along c": 2.096}, "miller_ratio_pm_per_V": 0.2}, "ground_state": {"method": "r²SCAN", "program": "dft", "energy_above_hull_meV_per_atom": 39, "magnetic_order": "none"}, "notes_on_the_results": {"notes": ["Miller's ratio is the powder's d over the cube of the mean linear susceptibility. The run bounds its own numerical error at 0.01 pm/V in an entry of d.", "A vibration at Γ is imaginary, at 133i cm⁻¹, so in r²SCAN the crystal would distort, unless zero-point motion or heat holds it. The values are for the structure as it stands."]}, "run_times": {"this_property": ["r²SCAN DFPT Raman tensors and χ⁽²⁾ with their ground state (12 atoms, 4×4×4 k-mesh, 8×8×8 k-mesh for the density and further k-points of its own for the field's response): 96 s on 16 vCPUs (AMD EPYC)."]}}